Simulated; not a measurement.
{"formula": "Ba2AgAs3", "space_group": "Fmmm", "property": "relaxed structure and formation energy", "method": {"name": "r²SCAN+rVV10", "program": "dft"}, "notes": ["A learned potential took the relaxation's first steps, and DFT finished it. No distortion of lower symmetry was looked for, except any that an order of spins or orbitals brings, so the crystal may be unstable against one.", "The hull is built from a list of measured and predicted phases of these elements, in the same method. Most of those were relaxed by a learned potential and then loosely by DFT, which in a few left the potential's cell as it was.", "In our tests the cohesive energies of 22 transition metals missed by 0.4 eV per atom on average, and a compound carries its elements' errors in proportion.", "The states at the Fermi level are averaged over about 0.1 eV.", "A label such as Ba1 counts that element's sites, in the structure's order.", "The formation energy is relative to bcc Ba, fcc Ag and grey As.", "Our list of phases has no other structure of this formula, so none was compared."], "values": {"formation_energy_eV_per_atom": -0.874, "energy_above_hull_meV_per_atom": 96, "cohesive_energy_eV_per_atom": 3.68, "band_gap_eV": 0.0, "states_at_fermi_level_per_eV_per_atom": 0.28, "unenhanced_sommerfeld_coefficient_mJ_per_K2_per_mol_of_atoms": 0.67, "density_g_per_cm3": 5.97, "volume_Å3_per_atom": 28.17, "magnetic_order": "none", "dimensions_of_bonding": 3, "is_polar": false, "nearest_neighbours_Å": {"As–As": 2.5, "Ag–As": 2.53, "Ba–As": 3.25}, "neighbours": {"Ba1": "8 As (4 at 3.43 and 4 at 3.62 Å) and 4 Ag at 3.55 Å", "Ba2": "10 As (2 at 3.25, 4 at 3.51 and 4 at 3.67 Å) and 2 Ag at 3.58 Å", "Ag": "3 As (1 at 2.53 and 2 at 2.56 Å) [AgAs₃ trigonal plane]", "As1": "1 Ag at 2.53 Å, 2 As at 2.90 Å and 6 Ba (2 at 3.25 and 4 at 3.62 Å)", "As2": "2 As at 2.50 and 2.90 Å, 1 Ag at 2.56 Å and 6 Ba (2 at 3.43, 2 at 3.51 and 2 at 3.67 Å)"}, "lowest_mixture_of_other_formulas": [{"formula": "BaAs2", "space_group": "Pc", "share_of_atoms": 0.5, "formation_energy_eV_per_atom": -0.992, "structure_is_from": "the Materials Project"}, {"formula": "BaAgAs", "space_group": "P6_3/mmc", "share_of_atoms": 0.5, "formation_energy_eV_per_atom": -0.948, "structure_is_from": "the Materials Project"}], "energy_above_that_mixture_meV_per_atom": 96}, "structure": {"cell": {"a": 9.283, "b": 9.672, "c": 15.063}, "sites": [["Ba", "8f", 0.25, 0.25, 0.25], ["Ba", "8g", 0.2357, 0, 0], ["Ag", "8i", 0, 0, 0.3269], ["As", "8i", 0, 0, 0.1592], ["As", "16m", 0, 0.2248, 0.4169]], "relaxed_in": "r²SCAN+rVV10", "before_relaxation": {"source": "a calculated one from the Alexandria database", "space_group": "Fmmm", "cell": {"a": 9.428, "b": 9.741, "c": 15.356}, "sites": [["Ba", "8f", 0.25, 0.25, 0.25], ["Ba", "8g", 0.2361, 0, 0], ["Ag", "8i", 0, 0, 0.3277], ["As", "8i", 0, 0, 0.1592], ["As", "16m", 0, 0.2281, 0.4168]]}}, "notes_on_the_results": {"notes": ["Through its 8 As, Ba1 shares faces with 6 Ba, edges with 6 Ba and 4 Ag, and corners with 8 Ba. Through its 10 As, Ba2 shares faces with 8 Ba, edges with 8 Ba and 2 Ag, and corners with 4 Ba and 6 Ag. Through its 3 As, Ag shares edges with 6 Ba, and corners with 6 Ba.", "No moments survive from a start with parallel spins.", "Its electrons could fill whole bands, but these overlap the next by at least 0.84 eV."], "on_the_method": {"known_error": "On compounds with a large volume per atom in our tests, it missed measured formation enthalpies by 0.06 eV per atom and volumes by 1.7% on average. Its competing phases and elements may have used any of our builds. Put on one zero, their energies agreed within 0.13 meV per atom in nine of ten, but about one magnetic run in fifty ended in another state."}}, "run_times": {"relaxation_and_ground_state": ["The learned potential PET-MAD, first guess at the structure, which DFT may not use (12 atoms): 12 s on 4 vCPUs (AMD EPYC).", "r²SCAN+rVV10 single point, 2 runs (12 atoms): 18 s (96 k-points, light settings) and 21 s (32 k-points, spin-polarised) on 4 vCPUs (AMD EPYC).", "r²SCAN+rVV10 single point, 2 runs (12 atoms): 12 s (288 k-points) and 14 s (96 k-points, spin-polarised, light settings) on 16 vCPUs (AMD EPYC).", "r²SCAN+rVV10 relaxation (12 atoms, 128 k-points, 7 steps): 20 s on 16 vCPUs (AMD EPYC).", "r²SCAN+rVV10 single point with band energies (12 atoms, 147 k-points, bands at 110 k-points): 18 s on 16 vCPUs (AMD EPYC).", "Together these used 20 vCPU-minutes."]}}